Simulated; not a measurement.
{"formula": "BaSrMg2", "space_group": "P4/mmm", "property": "relaxed structure and formation energy", "method": {"name": "r²SCAN", "program": "dft", "known_error": "On alloys and other crystals with few anions or none in our tests, it missed measured formation enthalpies by 0.05 eV per atom and volumes by 1.5% on average. Its competing phases and elements may have used any of our builds. Put on one zero, their energies agreed within 0.13 meV per atom in nine of ten, but about one magnetic run in fifty ended in another state."}, "notes": ["A learned potential took the relaxation's first steps, and DFT finished it. No distortion of lower symmetry was looked for, except any that an order of spins or orbitals brings, so the crystal may be unstable against one.", "The hull is built from a list of measured and predicted phases of these elements, in the same method. Most of those were relaxed by a learned potential and then loosely by DFT, which in a few left the potential's cell as it was.", "The states at the Fermi level are averaged over about 0.1 eV.", "The formation energy is relative to bcc Ba, fcc Sr (ferromagnetic in r²SCAN, unlike the real metal; the moments lower that metal by about 8 meV per Sr atom) and hcp Mg."], "caution": "Some of these results are doubtful; see the notes after them.", "structure": {"cell": {"a": 6.08, "c": 4.262}, "sites": [["Ba", "1a", 0, 0, 0], ["Sr", "1c", 0.5, 0.5, 0], ["Mg", "2e", 0, 0.5, 0.5]], "relaxed_in": "r²SCAN", "before_relaxation": {"source": "a calculated one from the Alexandria database", "space_group": "P4/mmm", "cell": {"a": 6.113, "c": 4.174}, "sites": [["Ba", "1a", 0, 0, 0], ["Sr", "1c", 0.5, 0.5, 0], ["Mg", "2e", 0, 0.5, 0.5]]}}, "values": {"formation_energy_eV_per_atom": -0.039, "energy_above_hull_meV_per_atom": 49, "cohesive_energy_eV_per_atom": 1.85, "band_gap_eV": 0.0, "states_at_fermi_level_per_eV_per_atom": 0.88, "unenhanced_sommerfeld_coefficient_mJ_per_K2_per_mol_of_atoms": 2.08, "density_g_per_cm3": 2.88, "volume_Å3_per_atom": 39.39, "magnetic_order": "none", "dimensions_of_bonding": 3, "is_polar": false, "nearest_neighbours_Å": {"Ba–Mg": 3.71, "Sr–Mg": 3.71}, "neighbours": {"Ba": "8 Mg at 3.71 Å, 2 Ba at 4.26 Å and 4 Sr at 4.30 Å", "Sr": "8 Mg at 3.71 Å, 2 Sr at 4.26 Å and 4 Ba at 4.30 Å", "Mg": "4 Ba at 3.71 Å and 4 Sr at 3.71 Å"}, "lowest_mixture_of_other_formulas": [{"formula": "SrMg2", "space_group": "P6_3/mmc", "share_of_atoms": 0.65, "formation_energy_eV_per_atom": -0.111, "structure_is_from": "the Materials Project"}, {"formula": "Ba13Sr2", "space_group": "P-1", "share_of_atoms": 0.25, "formation_energy_eV_per_atom": -0.022, "structure_is_from": "Alexandria"}, {"formula": "BaMg2", "space_group": "P6_3/mmc", "share_of_atoms": 0.1, "formation_energy_eV_per_atom": -0.097, "structure_is_from": "the Materials Project"}], "energy_above_that_mixture_meV_per_atom": 49}, "notes_on_the_results": {"notes": ["Another structure of this formula, one from Alexandria in space group Fm-3m, lies 10 meV per atom below the crystal. That structure has a formation energy of −0.049 eV per atom and 39.8 Å³ per atom, and is listed with 4 atoms in its primitive cell. On its own mesh of k-points, that structure's gap is zero in r²SCAN.", "No lower state came from starting with parallel or opposed spins."]}, "run_times": {"relaxation_and_ground_state": ["The learned potential PET-MAD, first guess at the structure, which DFT may not use (4 atoms): 13 s on 4 vCPUs (AMD EPYC).", "r²SCAN single point, 8 runs: from 9 s (4 atoms, 192 k-points, light settings) to 20 s (8 atoms, 96 k-points, spin-polarised, light settings) on 4 vCPUs (Intel Xeon), summing to 2.0 min.", "r²SCAN relaxation (4 atoms, 216 k-points, 6 steps): 26 s on 4 vCPUs (Intel Xeon).", "r²SCAN relaxation (4 atoms, 1,408 k-points, 5 steps): 12 s on 16 vCPUs (Intel Xeon).", "r²SCAN single point with band energies (4 atoms, 300 k-points, bands at 153 k-points): 12 s on 4 vCPUs (Intel Xeon).", "Together these used 14 vCPU-minutes."]}}